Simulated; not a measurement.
{"conductor": "TiSi2 (C54)", "space_group": "Fddd", "boundary": "(101) twin boundary", "disorientation_deg": 59, "guest": "C in place of Si", "series": ["The resistance that guests add to the (101) twin boundary of TiSi2 (C54)", "The resistance that C adds to conductors' grain boundaries"], "method": "Landauer transmission at zero bias between two semi-infinite perfect crystals, from plane-wave PAW DFT in our DFT code, in r²SCAN, PBEsol and LAK (the meta-GGA of Lebeda, Aschebrock and Kümmel), all on one structure. The junction's potential comes from a slab of 138 atoms, with about 15 Å or more of each crystal, k-points that span 38 Å or more, a Gaussian smearing of 0.1 eV and no search for lower electronic states. Each crystal's potential comes from a bulk run of its own. The plane waves fade out smoothly around 390 eV in r²SCAN, 390 eV in PBEsol and 570 eV in LAK. The conductance per area, G, is averaged over the electrons' energies at 300 K, with the atoms at rest, and is summed over 981 inequivalent k-points in r²SCAN, which the program refined. With G₁ and G₂ the perfect crystals' ballistic conductances, the specific resistance is 1/G − (1/G₁ + 1/G₂)/2, a formula that takes the arriving electrons' directions to be randomised. 1 fΩ m² is 10⁻¹⁵ Ω m². Those sizes and methods are of the cell with 2.49 guests per nm². The clean boundary has the same cutoffs, in its own repeat.", "structure_found_by": "The clean boundary is flat, ordered and at 0 K. 928 trials on interatomic potentials, ranked by the learned potential PET-MAD, proposed its forms, at the crystal's own composition. r²SCAN relaxed the best in a periodic bicrystal, whose boundaries are about 14 Å apart, and this is the lowest that ended soundly, or the simplest that ties with it. It was then set between two perfect crystals at r²SCAN's lattice, which were held at the offset of that bicrystal's grains, and r²SCAN relaxed the 19 Å between them again, in a slab with about 7 Å or more of each. At 1.24 guests per nm², a learned potential proposed the guest's sites, r²SCAN relaxed 4 of them, and the lowest sound one was taken. Each denser cell starts from that site in a smaller repeat, with no new search, so it needn't be the lowest form at its coverage, and whether it would form wasn't calculated. Every cell was relaxed as a bicrystal with guests at one of its two boundaries, whose grains could part and slide, and then between perfect crystals as the clean one was. The guests are an ordered array, and not a random one. The dilute guest had no moment over 0.1 μB, so no cell has spin.", "tests": "On 15 ordered grain boundaries in 11 conductors, 25 Å of each crystal in the slab changed the resistance by at most 0.5%. Relaxing a region about 10 Å thicker around each of those boundaries changed its resistance by at most 2%. As a second code, SIESTA with TBtrans repeated 200 of our smaller ordered boundaries in PBEsol, on the same structures and by the same formula. Of those, 95 had a guest, and 183 were drawn at random. It gave no result on 2 more. Our DFT code's whole resistance differed from SIESTA's by a median 1.3%, and by at most 20%. In seven null tests, in which the guest was the host's own atom in a shaken supercell, the resistance came within 1.5% of the clean boundary's, and our margin for a real change is twice that. Without the refined run, what the guests add in the main method moved by a median 0.2% of the clean boundary's resistance, and by at most 3%, in 51 cells of 19 cases. A null test at copper's coherent twin was then 3.6% off, so without that run the margin is 7% at a boundary that reflects under a tenth.", "lab_check": "We found no usable measurement of what a known amount of an impurity adds to a boundary's resistance. On elemental metals' clean boundaries this method missed its lab check, as in earlier studies, since real polycrystals resisted up to several times as much.", "the_dilute_site": {"about": "In r²SCAN, PBEsol and RPBE, on r²SCAN's structures, scaled to each method's lattice, at a fixed length and at 0 K. A negative energy favours the boundary over the guest's lowest such site in the bulk. In 20 tests, twice the area moved such an energy by about 0.04 eV on average (3 to 6% of the mean size), and by 0.2 eV at most. The lab check above isn't of these energies.", "sort": "in place of Si", "distance_from_the_boundary's_plane_A": 0.0, "segregation_energy_eV": {"r²SCAN": -1.58, "PBEsol": -1.52, "RPBE": -1.51}}, "by_coverage": [{"guests_per_nm2": 1.24, "guests'_spacing_along_their_rows_and_between_those_A": [9.6, 8.4], "doubts": ["Some of these results are doubtful; see the notes after them."], "results": {"r²SCAN": {"specific_resistance_fOhm_m2": 1.01, "conductance_per_fOhm_m2": 0.39, "perfect_crystal's_ballistic_conductance_per_fOhm_m2": 0.644, "percent_of_channels_reflected": 39.4, "program's_estimate_of_the_k_sum's_error_in_the_conductance_percent": 0.8}, "PBEsol": {"specific_resistance_fOhm_m2": 0.999, "conductance_per_fOhm_m2": 0.3916, "perfect_crystal's_ballistic_conductance_per_fOhm_m2": 0.643, "percent_of_channels_reflected": 39.1, "program's_estimate_of_the_k_sum's_error_in_the_conductance_percent": 0.8}, "LAK": {"specific_resistance_fOhm_m2": 0.998, "conductance_per_fOhm_m2": 0.3931, "perfect_crystal's_ballistic_conductance_per_fOhm_m2": 0.647, "percent_of_channels_reflected": 39.2, "program's_estimate_of_the_k_sum's_error_in_the_conductance_percent": 0.8}}, "clean_boundary's_specific_resistance_fOhm_m2": {"r²SCAN": 0.982, "PBEsol": 0.97, "LAK": 0.965}, "added_resistance_fOhm_m2": {"r²SCAN": 0.028, "PBEsol": 0.029, "LAK": 0.034}, "added_as_percent_of_the_clean": {"r²SCAN": 3, "PBEsol": 3, "LAK": 3}, "agreement": "The change is within our margin of 3% in some of the methods.", "in_r²SCAN": {"guest's_neighbours_within_1.25_times_its_shortest_bonds_A": {"Si": [1.86, 1.95], "Ti": [2.05, 2.05, 2.19]}, "widening_over_the_clean_boundary_A": 0.02, "grains'_slide_from_the_start_A": 0.0, "largest_change_in_a_distance_under_3.5_A_from_the_start_A": 0.01, "guest's_Bader_charge_e": -2.3}, "notes_on_the_results": {"doubts": ["In r²SCAN and PBEsol and LAK this cell or the clean one lacks the second, refined self-consistent run, so their difference is less sure."]}}, {"guests_per_nm2": 2.49, "guests'_spacing_along_their_rows_and_between_those_A": [4.9, 8.2], "doubts": ["Some of these results are doubtful; see the notes after them."], "results": {"r²SCAN": {"specific_resistance_fOhm_m2": 1.27, "conductance_per_fOhm_m2": 0.3539, "perfect_crystal's_ballistic_conductance_per_fOhm_m2": 0.644, "percent_of_channels_reflected": 45.0, "program's_estimate_of_the_k_sum's_error_in_the_conductance_percent": 0.6}, "PBEsol": {"specific_resistance_fOhm_m2": 1.23, "conductance_per_fOhm_m2": 0.3587, "perfect_crystal's_ballistic_conductance_per_fOhm_m2": 0.643, "percent_of_channels_reflected": 44.2, "program's_estimate_of_the_k_sum's_error_in_the_conductance_percent": 0.6}, "LAK": {"specific_resistance_fOhm_m2": 1.27, "conductance_per_fOhm_m2": 0.3559, "perfect_crystal's_ballistic_conductance_per_fOhm_m2": 0.647, "percent_of_channels_reflected": 45.0, "program's_estimate_of_the_k_sum's_error_in_the_conductance_percent": 0.6}}, "clean_boundary's_specific_resistance_fOhm_m2": {"r²SCAN": 0.982, "PBEsol": 0.97, "LAK": 0.965}, "added_resistance_fOhm_m2": {"r²SCAN": 0.29, "PBEsol": 0.262, "LAK": 0.3}, "added_as_percent_of_the_clean": {"r²SCAN": 30, "PBEsol": 27, "LAK": 31}, "agreement": "All 3 methods with a value have it raise the resistance, by 27% to 31%.", "in_r²SCAN": {"guest's_neighbours_within_1.25_times_its_shortest_bonds_A": {"Si": [1.87, 1.95], "Ti": [2.05, 2.05, 2.2]}, "widening_over_the_clean_boundary_A": 0.07, "grains'_slide_from_the_start_A": 0.0, "largest_change_in_a_distance_under_3.5_A_from_the_start_A": 0.13, "guest's_Bader_charge_e": -2.31}, "notes_on_the_results": {"doubts": ["In r²SCAN and PBEsol and LAK this cell or the clean one lacks the second, refined self-consistent run, so their difference is less sure."]}}], "the_boundary": {"about": "In r²SCAN, for the clean boundary in the periodic bicrystal. A bond joins unlike atoms within 3.47 Å. An atom is disturbed if its neighbours lie, as a root mean square, over a tenth of the shortest bond from their places in either grain.", "lattice_constants_A": [4.779, 8.228, 8.521], "energy_J_m2": 0.306, "excess_volume_A3_per_A2": -0.12, "repeat's_area_A2": 40.2, "the_boundary's_plane_is": "a mirror", "disturbed_atoms_per_nm2": 14.9, "net_bonds_missing_per_nm2": 0.0, "shortest_distances_A": {"bicrystal": {"Si–Si": 2.5, "Si–Ti": 2.52, "Ti–Ti": 3.14}, "bulk": {"Si–Si": 2.52, "Si–Ti": 2.55, "Ti–Ti": 3.19}}}, "structure_at_2.49_guests_per_nm2": {"guest's_place_among_the_atoms_between_counted_from_0": 29, "repeat_in_the_plane_A": [[8.228, 0.0, 0.0], [0.0, 4.885, 0.0]], "lower_crystal": {"fills_the_heights_below_A": 5.151, "vectors_A": [[0.0, 4.885, 0.0], [-8.228, 0.0, 0.0], [4.114, -1.1688, 2.0841]], "atoms_A": [["Ti", 9.258, 6.799, 10.361], ["Ti", 7.201, 5.525, 8.277], ["Si", 3.807, 4.251, 6.193], ["Si", 6.481, 4.251, 6.193], ["Si", 4.424, 5.525, 8.277], ["Si", 9.978, 5.525, 8.277]]}, "atoms_between_A": [["Ti", 1.027, 4.251, 6.189], ["Ti", 3.089, 1.805, 6.19], ["Si", 0.312, 1.808, 6.188], ["Si", 5.861, 1.813, 6.191], ["Si", 3.802, 4.248, 6.184], ["Si", 6.487, 4.253, 6.192], ["Si", 2.367, 3.088, 8.266], ["Si", 4.429, 0.634, 8.262], ["Si", 1.748, 0.645, 8.273], ["Si", 7.926, 3.086, 8.275], ["Ti", 5.146, 3.079, 8.279], ["Ti", 7.201, 0.642, 8.281], ["Si", 3.787, 1.901, 10.323], ["Si", 5.886, 4.352, 10.353], ["Ti", 3.09, 4.342, 10.357], ["Ti", 1.025, 1.92, 10.362], ["Si", 6.492, 1.929, 10.36], ["Si", 0.302, 4.36, 10.372], ["Si", 2.336, 0.74, 12.409], ["Si", 4.444, 3.17, 12.421], ["Si", 1.762, 3.183, 12.432], ["Ti", 5.144, 0.734, 12.465], ["Ti", 7.198, 3.21, 12.467], ["Si", 7.901, 0.77, 12.482], ["Si", 0.354, 2.043, 14.503], ["Si", 3.713, 4.392, 14.504], ["Si", 6.54, 4.644, 14.503], ["Ti", 3.144, 1.974, 14.504], ["Ti", 1.075, 4.478, 14.504], ["C", 5.067, 0.904, 14.504], ["Si", 7.901, 0.77, 16.524], ["Ti", 7.197, 3.211, 16.539], ["Ti", 5.144, 0.734, 16.542], ["Si", 1.762, 3.183, 16.575], ["Si", 4.444, 3.169, 16.587], ["Si", 2.335, 0.74, 16.598], ["Si", 0.301, 4.36, 18.635], ["Si", 6.492, 1.929, 18.646], ["Ti", 1.025, 1.92, 18.644], ["Ti", 3.089, 4.342, 18.65], ["Si", 5.886, 4.352, 18.654], ["Si", 3.787, 1.901, 18.684], ["Ti", 7.201, 0.642, 20.726], ["Ti", 5.146, 3.079, 20.728], ["Si", 7.926, 3.086, 20.732], ["Si", 1.748, 0.645, 20.734], ["Si", 4.429, 0.634, 20.745], ["Si", 2.366, 3.088, 20.741], ["Ti", 3.089, 1.805, 22.817], ["Ti", 1.026, 4.251, 22.818], ["Si", 3.801, 4.248, 22.823], ["Si", 6.486, 4.253, 22.815], ["Si", 0.312, 1.808, 22.819], ["Si", 5.861, 1.813, 22.816]], "upper_crystal": {"fills_the_heights_above_A": 23.856, "vectors_A": [[0.0, -4.885, 0.0], [8.228, 0.0, 0.0], [-4.114, 1.1688, 2.0841]], "atoms_A": [["Ti", 3.087, 1.809, 22.814], ["Ti", 5.144, 3.083, 20.73], ["Si", 8.538, 4.356, 18.646], ["Si", 5.864, 4.356, 18.646], ["Si", 7.921, 3.083, 20.73], ["Si", 2.367, 3.083, 20.73]]}}, "run_times": ["r²SCAN relaxation between two leads, in our DFT code (90 atoms): 9 s on one H200.", "r²SCAN relaxation of a bicrystal and its third vector, in our DFT code, 4 runs (84 to 168 atoms): 26 to 174 s each on 32 vCPUs (AMD EPYC, AMD EPYC 9755).", "r²SCAN relaxation between two leads, in our DFT code (180 atoms): 14 s on one H100.", "r²SCAN transmission in our DFT code, 2 runs (138 to 276 atoms): 116 to 244 s each on one H100.", "PBEsol transmission in our DFT code, 2 runs (138 to 276 atoms): 102 to 205 s each on one H100.", "LAK transmission in our DFT code, 3 runs (138 to 276 atoms): 87 to 330 s each on one H100.", "r²SCAN transmission in our DFT code (138 atoms): 973 s on 32 vCPUs (AMD EPYC 9755).", "PBEsol transmission in our DFT code (138 atoms): 826 s on 32 vCPUs (AMD EPYC 9755).", "r²SCAN relaxation between two leads, in our DFT code (90 atoms): 91 s on 32 vCPUs (AMD EPYC 9755)."]}